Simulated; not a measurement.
{"material": "amorphous Si₀.₆Ti₀.₄O₁.₂₂N₀.₅₂ on GaN", "family": "amorphous insulators on GaN and silicon carbide", "design": {"channel": "GaN", "host": "Si", "guest": "Ti", "share": 0.4, "nitrogen": 0.3}, "what": "one periodic stack of amorphous Si₀.₆Ti₀.₄O₁.₂₂N₀.₅₂ and GaN(0001), with two interfaces", "formula": "Ga120Ti18H18N146O60Si27", "method": "Quenched from the melt with the learned potential PET-MAD, and partly relaxed in r²SCAN with the channel's inner planes held. The barriers use this stack's line-up, HSE06 edges for the channel, and dielectric-dependent PBE0 edges for the vibrating glass. The channel is two mirrored halves, whose backs are capped with hydrogen and face each other across a gap.", "check_against_measurements": {"summary": "Barriers for holes were compared with 18 photoemission values from three groups, mostly of simple oxides on GaN. A change of insulator within one group's values was 0.63 eV off, against 1.03 eV for predicting no change, but among the metal oxides alone it was hardly better than predicting no change. Barriers for electrons failed the same check (1.6 eV off, no better than no change), and oxynitrides, the interface's own dipole and the other properties are unchecked.", "properties": {"barrier for holes": {"bar": "missed, with an error in a change of 0.63 eV, where 0.5 was allowed and predicting no change gives 1.03", "least_change_taken_as_resolved": "0.65 eV"}}, "failed": {"barrier for electrons": "an error in a change of 1.63 eV, against a bar of 0.50 and 1.60 for predicting no change"}}, "known_limit": "Against 12 measured cases on GaN and SiC, ten of this method's conduction edges were within about 0.8 eV, as often high as low. MgO's was about 3 eV too low, and that of an oxide of Al and Ti 1.5 eV too high. So a change in the barrier for electrons between insulators was no better than predicting none.", "caveats": ["By our own rule, a cell is partly crystallised if its cations' strongest Bragg peak is over half a perfect crystal's. Glassy ones have 0.15 to 0.4 of it, and some lie between.", "The hybrid's gaps of these glasses can miss those of real films by about 2 eV either way. Silica's is 9.9 eV against a measured 8.9 (Afanas'ev and Stesmans, 2000), and MgO's barriers on GaN are 2.3 eV for holes and 0.1 for electrons, against a measured 1.2 and 2.8 (Supardan and colleagues, 2019)."], "against_photoemission": "This very pair wasn't compared. In the check's SiO₂ on GaN, the barrier for holes is within 0.1 eV of the median of 2 series of measurements (whose values span 1.2 eV). Nitrogen moves the valence edge, and this design may miss by another amount.", "quench_ps": 13.8, "partly_crystallised": false, "strongest_bragg_peak_of_the_cations": 0.243, "barriers_ev": {"electrons": 2.177, "holes": -0.672}, "r2scan_gap_at_one_k_point_ev": 0.987, "largest_force_left_ev_angstrom": 0.123, "structure_from_learned_potential": {"lattice_angstrom": [[9.567, 5.524, 0.0], [-9.567, 5.524, 0.0], [0.0, 0.0, 46.749]], "sites_fractional": [["Ga", 0.9897, 0.4975, 0.6035], ["Ga", 0.1651, 0.8346, 0.6008], ["Ga", 0.992, 0.9919, 0.603], ["Ga", 0.1598, 0.3225, 0.6007], ["Ga", 0.3249, 0.6597, 0.5984], ["Ga", 0.331, 0.1638, 0.5999], ["Ga", 0.4986, 0.4991, 0.5917], ["Ga", 0.6642, 0.8318, 0.5959], ["Ga", 0.4971, 0.9955, 0.5962], ["Ga", 0.6628, 0.3284, 0.6018], ["Ga", 0.8296, 0.6608, 0.6004], ["Ga", 0.8328, 0.1646, 0.6012], ["N", 0.158, 0.6633, 0.5867], ["N", 0.3313, 0.9979, 0.585], ["N", 0.1609, 0.1557, 0.5867], ["N", 0.327, 0.4915, 0.5864], ["N", 0.4942, 0.8263, 0.5852], ["N", 0.4985, 0.3314, 0.5863], ["N", 0.6647, 0.6652, 0.5844], ["N", 0.8326, 0.0, 0.586], ["N", 0.6659, 0.1645, 0.5868], ["N", 0.825, 0.4935, 0.587], ["N", 0.9962, 0.8289, 0.5873], ["N", 0.9978, 0.3344, 0.5882], ["Ga", 0.164, 0.6663, 0.545], ["Ga", 0.3319, 0.9991, 0.5439], ["Ga", 0.1653, 0.1643, 0.545], ["Ga", 0.3304, 0.4986, 0.5436], ["Ga", 0.4989, 0.8322, 0.5434], ["Ga", 0.5002, 0.3308, 0.5438], ["Ga", 0.6686, 0.6677, 0.5428], ["Ga", 0.8353, 0.0017, 0.5444], ["Ga", 0.6678, 0.1673, 0.5446], ["Ga", 0.833, 0.4993, 0.5452], ["Ga", 0.0001, 0.8336, 0.5453], ["Ga", 0.9996, 0.3344, 0.5456], ["N", 0.0, 0.5, 0.5309], ["N", 0.1667, 0.8333, 0.5309], ["N", 0.0, 0.0, 0.5309], ["N", 0.1667, 0.3333, 0.5309], ["N", 0.3333, 0.6667, 0.5309], ["N", 0.3333, 0.1667, 0.5309], ["N", 0.5, 0.5, 0.5309], ["N", 0.6667, 0.8333, 0.5309], ["N", 0.5, 0.0, 0.5309], ["N", 0.6667, 0.3333, 0.5309], ["N", 0.8333, 0.6667, 0.5309], ["N", 0.8333, 0.1667, 0.5309], ["Ga", 0.0, 0.5, 0.4891], ["Ga", 0.1667, 0.8333, 0.4891], ["Ga", 0.0, 0.0, 0.4891], ["Ga", 0.1667, 0.3333, 0.4891], ["Ga", 0.3333, 0.6667, 0.4891], ["Ga", 0.3333, 0.1667, 0.4891], ["Ga", 0.5, 0.5, 0.4891], ["Ga", 0.6667, 0.8333, 0.4891], ["Ga", 0.5, 0.0, 0.4891], ["Ga", 0.6667, 0.3333, 0.4891], ["Ga", 0.8333, 0.6667, 0.4891], ["Ga", 0.8333, 0.1667, 0.4891], ["N", 0.1667, 0.6667, 0.4754], ["N", 0.3333, 1.0, 0.4754], ["N", 0.1667, 0.1667, 0.4754], ["N", 0.3333, 0.5, 0.4754], ["N", 0.5, 0.8333, 0.4754], ["N", 0.5, 0.3333, 0.4754], ["N", 0.6667, 0.6667, 0.4754], ["N", 0.8333, 1.0, 0.4754], ["N", 0.6667, 0.1667, 0.4754], ["N", 0.8333, 0.5, 0.4754], ["N", 0.0, 0.8333, 0.4754], ["N", 1.0, 0.3333, 0.4754], ["Ga", 0.1667, 0.6667, 0.4335], ["Ga", 0.3333, 1.0, 0.4335], ["Ga", 0.1667, 0.1667, 0.4335], ["Ga", 0.3333, 0.5, 0.4335], ["Ga", 0.5, 0.8333, 0.4335], ["Ga", 0.5, 0.3333, 0.4335], ["Ga", 0.6667, 0.6667, 0.4335], ["Ga", 0.8333, 1.0, 0.4335], ["Ga", 0.6667, 0.1667, 0.4335], ["Ga", 0.8333, 0.5, 0.4335], ["Ga", 0.0, 0.8333, 0.4335], ["Ga", 1.0, 0.3333, 0.4335], ["N", 0.0, 0.5, 0.4198], ["N", 0.1667, 0.8333, 0.4198], ["N", 0.0, 0.0, 0.4198], ["N", 0.1667, 0.3333, 0.4198], ["N", 0.3333, 0.6667, 0.4198], ["N", 0.3333, 0.1667, 0.4198], ["N", 0.5, 0.5, 0.4198], ["N", 0.6667, 0.8333, 0.4198], ["N", 0.5, 0.0, 0.4198], ["N", 0.6667, 0.3333, 0.4198], ["N", 0.8333, 0.6667, 0.4198], ["N", 0.8333, 0.1667, 0.4198], ["Ga", 0.0, 0.5, 0.3779], ["Ga", 0.1667, 0.8333, 0.3779], ["Ga", 0.0, 0.0, 0.3779], ["Ga", 0.1667, 0.3333, 0.3779], ["Ga", 0.3333, 0.6667, 0.3779], ["Ga", 0.3333, 0.1667, 0.3779], ["Ga", 0.5, 0.5, 0.3779], ["Ga", 0.6667, 0.8333, 0.3779], ["Ga", 0.5, 0.0, 0.3779], ["Ga", 0.6667, 0.3333, 0.3779], ["Ga", 0.8333, 0.6667, 0.3779], ["Ga", 0.8333, 0.1667, 0.3779], ["N", 0.1667, 0.6667, 0.3643], ["N", 0.3333, 1.0, 0.3643], ["N", 0.1667, 0.1667, 0.3643], ["N", 0.3333, 0.5, 0.3643], ["N", 0.5, 0.8333, 0.3643], ["N", 0.5, 0.3333, 0.3643], ["N", 0.6667, 0.6667, 0.3643], ["N", 0.8333, 1.0, 0.3643], ["N", 0.6667, 0.1667, 0.3643], ["N", 0.8333, 0.5, 0.3643], ["N", 0.0, 0.8333, 0.3643], ["N", 1.0, 0.3333, 0.3643], ["H", 0.3333, 1.0, 0.3424], ["H", 0.1667, 0.1667, 0.3424], ["H", 0.3333, 0.5, 0.3424], ["H", 0.5, 0.8333, 0.3424], ["H", 0.6667, 0.6667, 0.3424], ["H", 0.6667, 0.1667, 0.3424], ["H", 0.8333, 0.5, 0.3424], ["H", 0.0, 0.8333, 0.3424], ["H", 1.0, 0.3333, 0.3424], ["Ga", 0.9951, 0.4998, 0.0026], ["Ga", 0.1623, 0.8386, 0.0026], ["Ga", 0.9964, 0.0051, 0.9996], ["Ga", 0.1717, 0.3477, 0.998], ["Ga", 0.3366, 0.6714, 0.9994], ["Ga", 0.3328, 0.1769, 0.002], ["Ga", 0.4954, 0.5008, 0.9994], ["Ga", 0.6668, 0.8427, 0.9974], ["Ga", 0.4951, 0.0041, 0.0021], ["Ga", 0.6636, 0.3409, 0.0005], ["Ga", 0.8362, 0.6753, 0.9992], ["Ga", 0.8344, 0.1689, 0.0028], ["N", 0.1654, 0.6701, 0.0122], ["N", 0.3303, 0.0056, 0.0149], ["N", 0.1636, 0.1754, 0.0123], ["N", 0.3336, 0.5067, 0.0146], ["N", 0.4998, 0.8397, 0.0137], ["N", 0.4994, 0.3383, 0.0151], ["N", 0.6648, 0.672, 0.011], ["N", 0.8308, 0.0022, 0.0148], ["N", 0.6656, 0.1716, 0.0123], ["N", 0.8321, 0.5063, 0.0145], ["N", 0.9986, 0.8404, 0.0151], ["N", 0.0008, 0.3365, 0.0147], ["Ga", 0.1673, 0.6671, 0.0555], ["Ga", 0.333, 0.0009, 0.0564], ["Ga", 0.1655, 0.1679, 0.055], ["Ga", 0.3332, 0.5002, 0.0556], ["Ga", 0.5006, 0.8335, 0.0554], ["Ga", 0.5002, 0.3344, 0.0562], ["Ga", 0.6662, 0.6674, 0.0543], ["Ga", 0.8328, 0.9992, 0.056], ["Ga", 0.6667, 0.1677, 0.0556], ["Ga", 0.833, 0.5012, 0.056], ["Ga", 0.9991, 0.834, 0.0562], ["Ga", 0.0012, 0.3336, 0.0562], ["N", 0.0, 0.5, 0.0692], ["N", 0.1667, 0.8333, 0.0692], ["N", 0.0, 0.0, 0.0692], ["N", 0.1667, 0.3333, 0.0692], ["N", 0.3333, 0.6667, 0.0692], ["N", 0.3333, 0.1667, 0.0692], ["N", 0.5, 0.5, 0.0692], ["N", 0.6667, 0.8333, 0.0692], ["N", 0.5, 0.0, 0.0692], ["N", 0.6667, 0.3333, 0.0692], ["N", 0.8333, 0.6667, 0.0692], ["N", 0.8333, 0.1667, 0.0692], ["Ga", 0.0, 0.5, 0.1111], ["Ga", 0.1667, 0.8333, 0.1111], ["Ga", 0.0, 0.0, 0.1111], ["Ga", 0.1667, 0.3333, 0.1111], ["Ga", 0.3333, 0.6667, 0.1111], ["Ga", 0.3333, 0.1667, 0.1111], ["Ga", 0.5, 0.5, 0.1111], ["Ga", 0.6667, 0.8333, 0.1111], ["Ga", 0.5, 0.0, 0.1111], ["Ga", 0.6667, 0.3333, 0.1111], ["Ga", 0.8333, 0.6667, 0.1111], ["Ga", 0.8333, 0.1667, 0.1111], ["N", 0.1667, 0.6667, 0.1248], ["N", 0.3333, 1.0, 0.1248], ["N", 0.1667, 0.1667, 0.1248], ["N", 0.3333, 0.5, 0.1248], ["N", 0.5, 0.8333, 0.1248], ["N", 0.5, 0.3333, 0.1248], ["N", 0.6667, 0.6667, 0.1248], ["N", 0.8333, 1.0, 0.1248], ["N", 0.6667, 0.1667, 0.1248], ["N", 0.8333, 0.5, 0.1248], ["N", 0.0, 0.8333, 0.1248], ["N", 1.0, 0.3333, 0.1248], ["Ga", 0.1667, 0.6667, 0.1667], ["Ga", 0.3333, 1.0, 0.1667], ["Ga", 0.1667, 0.1667, 0.1667], ["Ga", 0.3333, 0.5, 0.1667], ["Ga", 0.5, 0.8333, 0.1667], ["Ga", 0.5, 0.3333, 0.1667], ["Ga", 0.6667, 0.6667, 0.1667], ["Ga", 0.8333, 1.0, 0.1667], ["Ga", 0.6667, 0.1667, 0.1667], ["Ga", 0.8333, 0.5, 0.1667], ["Ga", 0.0, 0.8333, 0.1667], ["Ga", 1.0, 0.3333, 0.1667], ["N", 0.0, 0.5, 0.1804], ["N", 0.1667, 0.8333, 0.1804], ["N", 0.0, 0.0, 0.1804], ["N", 0.1667, 0.3333, 0.1804], ["N", 0.3333, 0.6667, 0.1804], ["N", 0.3333, 0.1667, 0.1804], ["N", 0.5, 0.5, 0.1804], ["N", 0.6667, 0.8333, 0.1804], ["N", 0.5, 0.0, 0.1804], ["N", 0.6667, 0.3333, 0.1804], ["N", 0.8333, 0.6667, 0.1804], ["N", 0.8333, 0.1667, 0.1804], ["Ga", 0.0, 0.5, 0.2222], ["Ga", 0.1667, 0.8333, 0.2222], ["Ga", 0.0, 0.0, 0.2222], ["Ga", 0.1667, 0.3333, 0.2222], ["Ga", 0.3333, 0.6667, 0.2222], ["Ga", 0.3333, 0.1667, 0.2222], ["Ga", 0.5, 0.5, 0.2222], ["Ga", 0.6667, 0.8333, 0.2222], ["Ga", 0.5, 0.0, 0.2222], ["Ga", 0.6667, 0.3333, 0.2222], ["Ga", 0.8333, 0.6667, 0.2222], ["Ga", 0.8333, 0.1667, 0.2222], ["N", 0.1667, 0.6667, 0.2359], ["N", 0.3333, 1.0, 0.2359], ["N", 0.1667, 0.1667, 0.2359], ["N", 0.3333, 0.5, 0.2359], ["N", 0.5, 0.8333, 0.2359], ["N", 0.5, 0.3333, 0.2359], ["N", 0.6667, 0.6667, 0.2359], ["N", 0.8333, 1.0, 0.2359], ["N", 0.6667, 0.1667, 0.2359], ["N", 0.8333, 0.5, 0.2359], ["N", 0.0, 0.8333, 0.2359], ["N", 1.0, 0.3333, 0.2359], ["H", 0.3333, 1.0, 0.2577], ["H", 0.1667, 0.1667, 0.2577], ["H", 0.3333, 0.5, 0.2577], ["H", 0.5, 0.8333, 0.2577], ["H", 0.6667, 0.6667, 0.2577], ["H", 0.6667, 0.1667, 0.2577], ["H", 0.8333, 0.5, 0.2577], ["H", 0.0, 0.8333, 0.2577], ["H", 1.0, 0.3333, 0.2577], ["N", 0.9795, 0.5391, 0.6427], ["O", 0.4585, 0.8074, 0.9064], ["Ti", 0.8455, 0.1837, 0.8853], ["Si", 0.1648, 0.6498, 0.8391], ["O", 0.3999, 0.3737, 0.8633], ["O", 0.8712, 0.5455, 0.7018], ["O", 0.7836, 0.1031, 0.7419], ["O", 0.666, 0.8429, 0.7314], ["Ti", 0.0104, 0.5162, 0.8913], ["O", 0.3821, 0.0669, 0.8212], ["O", 0.6652, 0.5376, 0.8757], ["O", 0.5728, 0.1833, 0.7729], ["Si", 0.6844, 0.6672, 0.856], ["O", 0.8835, 0.1721, 0.962], ["Ti", 0.3834, 0.0721, 0.782], ["O", 0.2116, 0.1839, 0.9066], ["O", 0.4449, 0.0801, 0.6804], ["O", 0.1603, 0.5891, 0.9194], ["O", 0.6286, 0.4031, 0.7361], ["O", 0.2929, 0.8118, 0.8383], ["O", 0.4439, 0.0041, 0.872], ["O", 0.7439, 0.4191, 0.8201], ["O", 0.2931, 0.6312, 0.6366], ["N", 0.0401, 0.0608, 0.7492], ["O", 0.5005, 0.3559, 0.9134], ["Ti", 0.2956, 0.5952, 0.6949], ["N", 0.5413, 0.5769, 0.7203], ["Si", 0.9998, 0.8524, 0.9464], ["O", 0.8624, 0.52, 0.9092], ["O", 0.7417, 0.7809, 0.6835], ["O", 0.8547, 0.0471, 0.9113], ["Si", 0.3414, 0.3359, 0.7957], ["O", 0.6687, 0.3764, 0.9621], ["N", 0.6756, 0.9016, 0.958], ["N", 0.8421, 0.3966, 0.7572], ["O", 0.6492, 0.3124, 0.6414], ["N", 0.9495, 0.2999, 0.8077], ["O", 0.5003, 0.372, 0.8024], ["Si", 0.4691, 0.0652, 0.7168], ["Si", 0.8413, 0.0121, 0.9447], ["N", 0.3688, 0.1533, 0.6388], ["Si", 0.5962, 0.137, 0.8751], ["N", 0.9164, 0.3708, 0.8656], ["O", 0.2702, 0.4296, 0.6823], ["Si", 0.3214, 0.021, 0.9503], ["O", 0.338, 0.1652, 0.9623], ["Ti", 0.2345, 0.1436, 0.7325], ["N", 0.1604, 0.3879, 0.9576], ["Ti", 0.2307, 0.3678, 0.86], ["O", 0.6619, 0.6176, 0.8231], ["Si", 0.1261, 0.766, 0.7835], ["Ti", 0.827, 0.5059, 0.9462], ["O", 0.6276, 0.1982, 0.7184], ["Si", 0.2586, 0.5448, 0.9375], ["O", 0.6787, 0.1528, 0.9048], ["Si", 0.6969, 0.7296, 0.7169], ["O", 0.5607, 0.6994, 0.865], ["O", 0.9761, 0.1816, 0.6924], ["Ti", 0.1568, 0.2468, 0.6746], ["Si", 0.3486, 0.9975, 0.6498], ["O", 0.3721, 0.4755, 0.7767], ["O", 0.9672, 0.3273, 0.9146], ["Ti", 0.4962, 0.8523, 0.9429], ["N", 0.7157, 0.1302, 0.8523], ["Si", 0.6747, 0.2896, 0.7484], ["Ti", 0.3532, 0.3469, 0.9312], ["Si", 0.9919, 0.3303, 0.9481], ["O", 0.8227, 0.1417, 0.6401], ["Si", 0.8404, 0.1734, 0.6738], ["N", 0.3515, 0.3386, 0.73], ["O", 0.1358, 0.2562, 0.6373], ["Ti", 0.8579, 0.5853, 0.7433], ["Si", 0.7944, 0.8008, 0.651], ["N", 0.961, 0.9733, 0.9596], ["Si", 0.6678, 0.4953, 0.8051], ["O", 0.5766, 0.2711, 0.868], ["O", 0.9469, 0.4398, 0.9632], ["N", 0.2338, 0.5527, 0.8571], ["N", 0.1834, 0.9701, 0.8647], ["O", 0.435, 0.4438, 0.9629], ["Si", 0.51, 0.2506, 0.6599], ["N", 0.038, 0.8806, 0.9113], ["O", 0.4975, 0.9402, 0.7261], ["Ti", 0.0067, 0.8007, 0.8732], ["O", 0.7533, 0.5711, 0.7766], ["O", 0.4418, 0.9847, 0.9612], ["Si", 0.6606, 0.98, 0.7229], ["N", 0.099, 0.621, 0.8041], ["N", 0.128, 0.5891, 0.6885], ["N", 0.2223, 0.3278, 0.8205], ["O", 0.4814, 0.9731, 0.6371], ["O", 0.0421, 0.679, 0.7547], ["O", 0.7799, 0.6608, 0.6376], ["Ti", 0.8098, 0.3054, 0.8336], ["Si", 0.04, 0.2238, 0.8216], ["Ti", 0.1641, 0.6702, 0.6516], ["O", 0.2909, 0.8799, 0.7784], ["O", 0.0656, 0.8784, 0.7905], ["N", 0.3648, 0.6825, 0.9595], ["O", 0.3058, 0.5811, 0.7335], ["Si", 0.0835, 0.0331, 0.7835], ["O", 0.064, 0.3416, 0.7531], ["Si", 0.3882, 0.5008, 0.7427], ["O", 0.8441, 0.7901, 0.8605], ["Ti", 0.9999, 0.437, 0.7786], ["O", 0.0348, 0.2158, 0.8573], ["N", 0.8894, 0.6885, 0.9597], ["Ti", 0.3983, 0.6515, 0.8832], ["Ti", 0.577, 0.8988, 0.6603], ["N", 0.3447, 0.0654, 0.7356], ["O", 0.1962, 0.1272, 0.6921], ["O", 0.8259, 0.725, 0.7304], ["N", 0.698, 0.0272, 0.6871], ["Si", 0.1897, 0.0305, 0.8993], ["O", 0.448, 0.7695, 0.6809], ["O", 0.3172, 0.023, 0.9165], ["Si", 0.5149, 0.412, 0.7157], ["O", 0.9986, 0.074, 0.8065], ["O", 0.1636, 0.8912, 0.9622], ["Si", 0.9466, 0.4946, 0.6797], ["O", 0.9352, 0.9388, 0.6408], ["Ti", 0.9712, 0.1752, 0.7371], ["Si", 0.322, 0.9645, 0.8487], ["N", 0.2623, 0.164, 0.7812], ["O", 0.6615, 0.821, 0.6362], ["N", 0.3416, 0.5004, 0.9106], ["O", 0.8654, 0.3253, 0.6813], ["N", 0.0513, 0.6614, 0.8636], ["N", 0.1994, 0.8558, 0.642], ["Si", 0.535, 0.3824, 0.8795], ["O", 0.5154, 0.3574, 0.6834]]}, "structure_after_r2scan": {"lattice_angstrom": [[9.567, 5.524, 0.0], [-9.567, 5.524, 0.0], [0.0, 0.0, 46.749]], "sites_fractional": [["Ga", 0.9927, 0.4974, 0.6035], ["Ga", 0.1691, 0.836, 0.6015], ["Ga", 0.9948, 0.9915, 0.603], ["Ga", 0.1623, 0.3221, 0.6009], ["Ga", 0.3283, 0.6595, 0.5985], ["Ga", 0.3345, 0.1642, 0.6005], ["Ga", 0.5013, 0.4993, 0.5927], ["Ga", 0.6673, 0.8314, 0.5965], ["Ga", 0.5003, 0.9957, 0.5967], ["Ga", 0.6662, 0.3278, 0.6017], ["Ga", 0.8328, 0.6604, 0.6006], ["Ga", 0.8356, 0.1639, 0.6016], ["N", 0.1615, 0.664, 0.5868], ["N", 0.3348, 0.9986, 0.5852], ["N", 0.1639, 0.1554, 0.5868], ["N", 0.3294, 0.4911, 0.5862], ["N", 0.4976, 0.8265, 0.5854], ["N", 0.5016, 0.332, 0.5864], ["N", 0.6673, 0.6651, 0.5846], ["N", 0.835, 0.9995, 0.586], ["N", 0.669, 0.1641, 0.5867], ["N", 0.8278, 0.4935, 0.5869], ["N", 0.9995, 0.8284, 0.5872], ["N", 1.0, 0.3334, 0.5881], ["Ga", 0.1642, 0.6665, 0.5453], ["Ga", 0.3322, 0.9992, 0.5442], ["Ga", 0.1657, 0.1641, 0.5453], ["Ga", 0.3308, 0.4984, 0.5439], ["Ga", 0.4994, 0.8324, 0.5438], ["Ga", 0.5004, 0.331, 0.5441], ["Ga", 0.6687, 0.6677, 0.5432], ["Ga", 0.8354, 0.0016, 0.5447], ["Ga", 0.6682, 0.1672, 0.5449], ["Ga", 0.8331, 0.4993, 0.5453], ["Ga", 0.0006, 0.8335, 0.5455], ["Ga", 0.9997, 0.3342, 0.5458], ["N", 0.0, 0.5, 0.5309], ["N", 0.1667, 0.8333, 0.5309], ["N", 0.0, 0.0, 0.5309], ["N", 0.1667, 0.3333, 0.5309], ["N", 0.3333, 0.6667, 0.5309], ["N", 0.3333, 0.1667, 0.5309], ["N", 0.5, 0.5, 0.5309], ["N", 0.6667, 0.8333, 0.5309], ["N", 0.5, 0.0, 0.5309], ["N", 0.6667, 0.3333, 0.5309], ["N", 0.8333, 0.6667, 0.5309], ["N", 0.8333, 0.1667, 0.5309], ["Ga", 0.0, 0.5, 0.4891], ["Ga", 0.1667, 0.8333, 0.4891], ["Ga", 0.0, 0.0, 0.4891], ["Ga", 0.1667, 0.3333, 0.4891], ["Ga", 0.3333, 0.6667, 0.4891], ["Ga", 0.3333, 0.1667, 0.4891], ["Ga", 0.5, 0.5, 0.4891], ["Ga", 0.6667, 0.8333, 0.4891], ["Ga", 0.5, 0.0, 0.4891], ["Ga", 0.6667, 0.3333, 0.4891], ["Ga", 0.8333, 0.6667, 0.4891], ["Ga", 0.8333, 0.1667, 0.4891], ["N", 0.1667, 0.6667, 0.4754], ["N", 0.3333, 1.0, 0.4754], ["N", 0.1667, 0.1667, 0.4754], ["N", 0.3333, 0.5, 0.4754], ["N", 0.5, 0.8333, 0.4754], ["N", 0.5, 0.3333, 0.4754], ["N", 0.6667, 0.6667, 0.4754], ["N", 0.8333, 1.0, 0.4754], ["N", 0.6667, 0.1667, 0.4754], ["N", 0.8333, 0.5, 0.4754], ["N", 0.0, 0.8333, 0.4754], ["N", 1.0, 0.3333, 0.4754], ["Ga", 0.1667, 0.6667, 0.4335], ["Ga", 0.3333, 1.0, 0.4335], ["Ga", 0.1667, 0.1667, 0.4335], ["Ga", 0.3333, 0.5, 0.4335], ["Ga", 0.5, 0.8333, 0.4335], ["Ga", 0.5, 0.3333, 0.4335], ["Ga", 0.6667, 0.6667, 0.4335], ["Ga", 0.8333, 1.0, 0.4335], ["Ga", 0.6667, 0.1667, 0.4335], ["Ga", 0.8333, 0.5, 0.4335], ["Ga", 0.0, 0.8333, 0.4335], ["Ga", 1.0, 0.3333, 0.4335], ["N", 0.0, 0.5, 0.4198], ["N", 0.1667, 0.8333, 0.4198], ["N", 0.0, 0.0, 0.4198], ["N", 0.1667, 0.3333, 0.4198], ["N", 0.3333, 0.6667, 0.4198], ["N", 0.3333, 0.1667, 0.4198], ["N", 0.5, 0.5, 0.4198], ["N", 0.6667, 0.8333, 0.4198], ["N", 0.5, 0.0, 0.4198], ["N", 0.6667, 0.3333, 0.4198], ["N", 0.8333, 0.6667, 0.4198], ["N", 0.8333, 0.1667, 0.4198], ["Ga", 0.0, 0.5, 0.3779], ["Ga", 0.1667, 0.8333, 0.3779], ["Ga", 0.0, 0.0, 0.3779], ["Ga", 0.1667, 0.3333, 0.3779], ["Ga", 0.3333, 0.6667, 0.3779], ["Ga", 0.3333, 0.1667, 0.3779], ["Ga", 0.5, 0.5, 0.3779], ["Ga", 0.6667, 0.8333, 0.3779], ["Ga", 0.5, 0.0, 0.3779], ["Ga", 0.6667, 0.3333, 0.3779], ["Ga", 0.8333, 0.6667, 0.3779], ["Ga", 0.8333, 0.1667, 0.3779], ["N", 0.1667, 0.6667, 0.3643], ["N", 0.3333, 1.0, 0.3643], ["N", 0.1667, 0.1667, 0.3643], ["N", 0.3333, 0.5, 0.3643], ["N", 0.5, 0.8333, 0.3643], ["N", 0.5, 0.3333, 0.3643], ["N", 0.6667, 0.6667, 0.3643], ["N", 0.8333, 1.0, 0.3643], ["N", 0.6667, 0.1667, 0.3643], ["N", 0.8333, 0.5, 0.3643], ["N", 0.0, 0.8333, 0.3643], ["N", 1.0, 0.3333, 0.3643], ["H", 0.3333, 1.0, 0.3424], ["H", 0.1667, 0.1667, 0.3424], ["H", 0.3333, 0.5, 0.3424], ["H", 0.5, 0.8333, 0.3424], ["H", 0.6667, 0.6667, 0.3424], ["H", 0.6667, 0.1667, 0.3424], ["H", 0.8333, 0.5, 0.3424], ["H", 0.0, 0.8333, 0.3424], ["H", 1.0, 0.3333, 0.3424], ["Ga", 0.9973, 0.4987, 0.0022], ["Ga", 0.165, 0.838, 0.0026], ["Ga", 0.9993, 0.0037, 0.9993], ["Ga", 0.1745, 0.3469, 0.9978], ["Ga", 0.3399, 0.6703, 0.9992], ["Ga", 0.3364, 0.1757, 0.0016], ["Ga", 0.4972, 0.499, 0.999], ["Ga", 0.6702, 0.8427, 0.9972], ["Ga", 0.4979, 0.0024, 0.002], ["Ga", 0.6663, 0.3405, 0.9999], ["Ga", 0.8393, 0.6744, 0.9988], ["Ga", 0.8374, 0.1682, 0.0023], ["N", 0.1679, 0.6694, 0.0122], ["N", 0.3332, 0.0045, 0.015], ["N", 0.1671, 0.1745, 0.0122], ["N", 0.3361, 0.5055, 0.0146], ["N", 0.503, 0.8388, 0.0139], ["N", 0.5023, 0.3374, 0.015], ["N", 0.6672, 0.6709, 0.0108], ["N", 0.8343, 0.0023, 0.0148], ["N", 0.6685, 0.1709, 0.0122], ["N", 0.8348, 0.5058, 0.0145], ["N", 0.0014, 0.8397, 0.0151], ["N", 0.0029, 0.3356, 0.0147], ["Ga", 0.1675, 0.6669, 0.0551], ["Ga", 0.3333, 0.0009, 0.0563], ["Ga", 0.1659, 0.168, 0.0546], ["Ga", 0.3334, 0.5001, 0.0554], ["Ga", 0.5009, 0.8334, 0.0553], ["Ga", 0.5005, 0.3344, 0.0559], ["Ga", 0.6664, 0.6672, 0.0539], ["Ga", 0.8331, 0.9992, 0.0557], ["Ga", 0.6671, 0.1678, 0.0552], ["Ga", 0.8332, 0.5012, 0.0557], ["Ga", 0.9993, 0.834, 0.056], ["Ga", 0.0014, 0.3335, 0.0559], ["N", 0.0, 0.5, 0.0692], ["N", 0.1667, 0.8333, 0.0692], ["N", 0.0, 0.0, 0.0692], ["N", 0.1667, 0.3333, 0.0692], ["N", 0.3333, 0.6667, 0.0692], ["N", 0.3333, 0.1667, 0.0692], ["N", 0.5, 0.5, 0.0692], ["N", 0.6667, 0.8333, 0.0692], ["N", 0.5, 0.0, 0.0692], ["N", 0.6667, 0.3333, 0.0692], ["N", 0.8333, 0.6667, 0.0692], ["N", 0.8333, 0.1667, 0.0692], ["Ga", 0.0, 0.5, 0.1111], ["Ga", 0.1667, 0.8333, 0.1111], ["Ga", 0.0, 0.0, 0.1111], ["Ga", 0.1667, 0.3333, 0.1111], ["Ga", 0.3333, 0.6667, 0.1111], ["Ga", 0.3333, 0.1667, 0.1111], ["Ga", 0.5, 0.5, 0.1111], ["Ga", 0.6667, 0.8333, 0.1111], ["Ga", 0.5, 0.0, 0.1111], ["Ga", 0.6667, 0.3333, 0.1111], ["Ga", 0.8333, 0.6667, 0.1111], ["Ga", 0.8333, 0.1667, 0.1111], ["N", 0.1667, 0.6667, 0.1248], ["N", 0.3333, 1.0, 0.1248], ["N", 0.1667, 0.1667, 0.1248], ["N", 0.3333, 0.5, 0.1248], ["N", 0.5, 0.8333, 0.1248], ["N", 0.5, 0.3333, 0.1248], ["N", 0.6667, 0.6667, 0.1248], ["N", 0.8333, 1.0, 0.1248], ["N", 0.6667, 0.1667, 0.1248], ["N", 0.8333, 0.5, 0.1248], ["N", 0.0, 0.8333, 0.1248], ["N", 1.0, 0.3333, 0.1248], ["Ga", 0.1667, 0.6667, 0.1667], ["Ga", 0.3333, 1.0, 0.1667], ["Ga", 0.1667, 0.1667, 0.1667], ["Ga", 0.3333, 0.5, 0.1667], ["Ga", 0.5, 0.8333, 0.1667], ["Ga", 0.5, 0.3333, 0.1667], ["Ga", 0.6667, 0.6667, 0.1667], ["Ga", 0.8333, 1.0, 0.1667], ["Ga", 0.6667, 0.1667, 0.1667], ["Ga", 0.8333, 0.5, 0.1667], ["Ga", 0.0, 0.8333, 0.1667], ["Ga", 1.0, 0.3333, 0.1667], ["N", 0.0, 0.5, 0.1804], ["N", 0.1667, 0.8333, 0.1804], ["N", 0.0, 0.0, 0.1804], ["N", 0.1667, 0.3333, 0.1804], ["N", 0.3333, 0.6667, 0.1804], ["N", 0.3333, 0.1667, 0.1804], ["N", 0.5, 0.5, 0.1804], ["N", 0.6667, 0.8333, 0.1804], ["N", 0.5, 0.0, 0.1804], ["N", 0.6667, 0.3333, 0.1804], ["N", 0.8333, 0.6667, 0.1804], ["N", 0.8333, 0.1667, 0.1804], ["Ga", 0.0, 0.5, 0.2222], ["Ga", 0.1667, 0.8333, 0.2222], ["Ga", 0.0, 0.0, 0.2222], ["Ga", 0.1667, 0.3333, 0.2222], ["Ga", 0.3333, 0.6667, 0.2222], ["Ga", 0.3333, 0.1667, 0.2222], ["Ga", 0.5, 0.5, 0.2222], ["Ga", 0.6667, 0.8333, 0.2222], ["Ga", 0.5, 0.0, 0.2222], ["Ga", 0.6667, 0.3333, 0.2222], ["Ga", 0.8333, 0.6667, 0.2222], ["Ga", 0.8333, 0.1667, 0.2222], ["N", 0.1667, 0.6667, 0.2359], ["N", 0.3333, 1.0, 0.2359], ["N", 0.1667, 0.1667, 0.2359], ["N", 0.3333, 0.5, 0.2359], ["N", 0.5, 0.8333, 0.2359], ["N", 0.5, 0.3333, 0.2359], ["N", 0.6667, 0.6667, 0.2359], ["N", 0.8333, 1.0, 0.2359], ["N", 0.6667, 0.1667, 0.2359], ["N", 0.8333, 0.5, 0.2359], ["N", 0.0, 0.8333, 0.2359], ["N", 1.0, 0.3333, 0.2359], ["H", 0.3333, 1.0, 0.2577], ["H", 0.1667, 0.1667, 0.2577], ["H", 0.3333, 0.5, 0.2577], ["H", 0.5, 0.8333, 0.2577], ["H", 0.6667, 0.6667, 0.2577], ["H", 0.6667, 0.1667, 0.2577], ["H", 0.8333, 0.5, 0.2577], ["H", 0.0, 0.8333, 0.2577], ["H", 1.0, 0.3333, 0.2577], ["N", 0.9867, 0.5381, 0.6425], ["O", 0.4662, 0.8034, 0.906], ["Ti", 0.8529, 0.1834, 0.8849], ["Si", 0.1802, 0.6505, 0.8379], ["O", 0.412, 0.3817, 0.8639], ["O", 0.8792, 0.544, 0.7015], ["O", 0.7964, 0.103, 0.7426], ["O", 0.6792, 0.8426, 0.732], ["Ti", 0.0219, 0.5155, 0.8908], ["O", 0.3933, 0.07, 0.8208], ["O", 0.6802, 0.537, 0.875], ["O", 0.5876, 0.1813, 0.7723], ["Si", 0.6992, 0.6667, 0.8553], ["O", 0.8884, 0.1717, 0.9621], ["Ti", 0.3973, 0.0704, 0.7814], ["O", 0.2269, 0.1796, 0.908], ["O", 0.4567, 0.0816, 0.6803], ["O", 0.1684, 0.5856, 0.9195], ["O", 0.6423, 0.4029, 0.7368], ["O", 0.3023, 0.8136, 0.8363], ["O", 0.4544, 0.9999, 0.871], ["O", 0.7585, 0.4219, 0.8207], ["O", 0.3024, 0.6335, 0.6366], ["N", 0.0538, 0.0614, 0.748], ["O", 0.5174, 0.3617, 0.9133], ["Ti", 0.307, 0.5983, 0.6953], ["N", 0.5586, 0.5787, 0.7203], ["Si", 0.0059, 0.851, 0.9459], ["O", 0.8782, 0.5271, 0.9086], ["O", 0.7549, 0.7834, 0.6838], ["O", 0.862, 0.0467, 0.9113], ["Si", 0.3577, 0.3351, 0.794], ["O", 0.6754, 0.3743, 0.9617], ["N", 0.6816, 0.9018, 0.9582], ["N", 0.8586, 0.397, 0.7566], ["O", 0.6593, 0.311, 0.641], ["N", 0.9639, 0.2992, 0.8067], ["O", 0.516, 0.3705, 0.8014], ["Si", 0.484, 0.0671, 0.717], ["Si", 0.8471, 0.0114, 0.9445], ["N", 0.3788, 0.1559, 0.639], ["Si", 0.6044, 0.1361, 0.8737], ["N", 0.9295, 0.3683, 0.8654], ["O", 0.2873, 0.4368, 0.682], ["Si", 0.3276, 0.0153, 0.9503], ["O", 0.3483, 0.1602, 0.9625], ["Ti", 0.2498, 0.1459, 0.7316], ["N", 0.1635, 0.3883, 0.9579], ["Ti", 0.244, 0.3718, 0.8568], ["O", 0.6722, 0.6161, 0.8227], ["Si", 0.1436, 0.7654, 0.7824], ["Ti", 0.8319, 0.5063, 0.945], ["O", 0.642, 0.2001, 0.7178], ["Si", 0.267, 0.5423, 0.9375], ["O", 0.6866, 0.1533, 0.9037], ["Si", 0.7134, 0.7316, 0.7174], ["O", 0.5786, 0.7011, 0.8657], ["O", 0.9885, 0.1821, 0.6923], ["Ti", 0.1699, 0.253, 0.6746], ["Si", 0.3579, 0.9997, 0.65], ["O", 0.3914, 0.4784, 0.776], ["O", 0.9703, 0.3253, 0.9147], ["Ti", 0.5017, 0.848, 0.9424], ["N", 0.7271, 0.1345, 0.8513], ["Si", 0.6901, 0.2895, 0.7481], ["Ti", 0.3653, 0.3462, 0.93], ["Si", 0.9962, 0.331, 0.948], ["O", 0.8263, 0.1361, 0.6402], ["Si", 0.852, 0.1718, 0.6739], ["N", 0.3667, 0.341, 0.7292], ["O", 0.1419, 0.2603, 0.6374], ["Ti", 0.8741, 0.5873, 0.7434], ["Si", 0.8014, 0.8, 0.6512], ["N", 0.9666, 0.9717, 0.9595], ["Si", 0.682, 0.4955, 0.8047], ["O", 0.5789, 0.2669, 0.8675], ["O", 0.95, 0.4398, 0.9632], ["N", 0.2525, 0.5566, 0.856], ["N", 0.1953, 0.968, 0.8648], ["O", 0.4356, 0.4361, 0.9631], ["Si", 0.5217, 0.2509, 0.6601], ["N", 0.0485, 0.8776, 0.9111], ["O", 0.5116, 0.942, 0.7266], ["Ti", 0.0202, 0.7975, 0.8728], ["O", 0.7729, 0.5738, 0.7768], ["O", 0.4457, 0.9766, 0.9618], ["Si", 0.6739, 0.9795, 0.7237], ["N", 0.1134, 0.6191, 0.8031], ["N", 0.137, 0.5896, 0.6882], ["N", 0.2361, 0.3269, 0.8181], ["O", 0.4905, 0.9746, 0.6372], ["O", 0.0589, 0.6813, 0.7534], ["O", 0.7846, 0.6589, 0.6377], ["Ti", 0.8267, 0.3081, 0.8325], ["Si", 0.0545, 0.2218, 0.8198], ["Ti", 0.1709, 0.6688, 0.6514], ["O", 0.3091, 0.8787, 0.7777], ["O", 0.0849, 0.8797, 0.7893], ["N", 0.3733, 0.6802, 0.9597], ["O", 0.3211, 0.5827, 0.7333], ["Si", 0.099, 0.0325, 0.7821], ["O", 0.0836, 0.3419, 0.7526], ["Si", 0.4056, 0.503, 0.7421], ["O", 0.8592, 0.789, 0.8596], ["Ti", 0.0163, 0.4353, 0.7777], ["O", 0.0518, 0.2184, 0.8555], ["N", 0.8951, 0.687, 0.9597], ["Ti", 0.4137, 0.6491, 0.8831], ["Ti", 0.5877, 0.9019, 0.6607], ["N", 0.3572, 0.0653, 0.7351], ["O", 0.211, 0.1342, 0.6911], ["O", 0.8432, 0.729, 0.7307], ["N", 0.7108, 0.0261, 0.6878], ["Si", 0.2014, 0.0264, 0.8993], ["O", 0.4566, 0.7738, 0.6813], ["O", 0.3267, 0.014, 0.9166], ["Si", 0.5318, 0.4136, 0.7158], ["O", 0.0139, 0.0717, 0.8054], ["O", 0.1687, 0.8885, 0.9624], ["Si", 0.9542, 0.4936, 0.6797], ["O", 0.9418, 0.9376, 0.6405], ["Ti", 0.9837, 0.175, 0.7367], ["Si", 0.333, 0.9644, 0.8478], ["N", 0.2773, 0.1637, 0.7798], ["O", 0.6676, 0.8194, 0.6366], ["N", 0.3542, 0.5015, 0.9112], ["O", 0.8773, 0.3243, 0.6808], ["N", 0.067, 0.6602, 0.8633], ["N", 0.2092, 0.8572, 0.6421], ["Si", 0.5465, 0.3841, 0.8791], ["O", 0.5336, 0.3607, 0.6833]]}, "definitions": "The barrier for holes is the channel's valence edge less the insulator's, and that for electrons is the insulator's conduction edge less the channel's. By our own rule, the glass's valence edge passes over one filled level for every 20 anions, which in oxides usually puts it 0.2 to 0.7 eV under the highest, and with nitrogen can put it further. Its conduction edge passes over up to as many empty levels that are spread over fewer than ten atoms.", "run_times": ["r²SCAN and HSE06 on the channel's crystal (4 atoms): 11 s on 16 vCPUs (Intel Xeon).", "melt, quench and vibrations of the glass with PET-MAD, 6 runs (115 atoms): 2,251 to 2,947 s each on 4 vCPUs (AMD EPYC).", "r²SCAN relaxation of the glass in the DFT code, 6 runs (115 atoms): 205 to 795 s each on 16 vCPUs (AMD EPYC, Intel Xeon).", "levels of the glass in the DFT code, once with HSE06 and twice with dielectric-dependent PBE0, 6 runs (115 atoms): 289 to 1,061 s each on 16 vCPUs (AMD EPYC, Intel Xeon).", "melt and quench of the insulator on the channel with PET-MAD, 10 runs (299 atoms): 1,010 to 1,672 s each on 16 vCPUs (AMD EPYC, Intel Xeon).", "r²SCAN relaxation of the stack in the DFT code, 10 runs (389 atoms): 369 to 965 s each on 16 vCPUs (AMD EPYC, Intel Xeon)."]}